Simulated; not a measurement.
{"formula": "Pu(BH4)2", "space_group": "R-3m", "property": "relaxed structure and formation energy", "method": {"name": "r²SCAN", "program": "dft", "known_error": "On compounds of Pa to Cm in our tests, with or without rVV10, it missed over 50 measured formation enthalpies by 0.07 to 0.08 eV per atom and 147 volumes by 2.2% on average."}, "notes": ["A learned potential took the relaxation's first steps, and DFT finished it. No distortion of lower symmetry was looked for, except any that an order of spins or orbitals brings, so the crystal may be unstable against one.", "The values with spin–orbit coupling rest on a further run, with no atom moved and the spins started along c. All the others leave it out. With Pa to Cm we haven't tested the coupling's effect on the formation energy against measurement, and it can differ much between functionals and between programs.", "The hull is built from a list of measured and predicted phases of these elements, in the same method. Most of those were relaxed by a learned potential and then loosely by DFT, which in a few left the potential's cell as it was.", "In our tests the cohesive energies of Th to Cm missed by up to 1 eV per atom.", "The density takes Pu's mass number as 244.", "The formation energy leaves out zero-point energy, which matters with so much hydrogen.", "A label such as H1 counts that element's sites, in the structure's order.", "Our list of phases has no other structure of this formula, so none was compared.", "A partly filled 5f shell has several states in r²SCAN, and a calculation can end in one that is up to 0.1 eV per atom above the lowest, with another gap and another ranking of the magnetic orders. In our tests, r²SCAN's volumes for metals with moments on plutonium ran from 6% too small to 10% too large.", "The moments on plutonium are the spins alone, without the orbital moment, which opposes the spin and is usually as large or larger. The real moments on plutonium, and their order, may be quite different, and in many such metals they vanish. With five 5f electrons plutonium's real moment is about 1 μB at most, and with six it is zero, so a larger spin here doesn't mean a larger real moment.", "Plutonium has no stable isotope, so this crystal is radioactive.", "r²SCAN can give a metal moments that are too large, or that the real one lacks, and can choose the wrong order."], "caution": "Some of these results are doubtful; see the notes after them.", "structure": {"cell": {"a": 4.56, "c": 15.386}, "sites": [["Pu", "3a", 0, 0, 0], ["B", "6c", 0, 0, 0.2344], ["H", "6c", 0, 0, 0.1562], ["H", "18h", 0.1481, 0.8519, 0.2597]], "relaxed_in": "r²SCAN", "before_relaxation": {"source": "a calculated one from the Alexandria database", "left_out_as_compressed": true, "compared_with": "the relaxed cell, which is over 3% larger"}}, "values": {"formation_energy_eV_per_atom": -0.29, "energy_above_hull_meV_per_atom": 48, "cohesive_energy_eV_per_atom": 3.41, "band_gap_eV": 0.0, "states_at_fermi_level_per_eV_per_atom": 0.019, "unenhanced_sommerfeld_coefficient_mJ_per_K2_per_mol_of_atoms": 0.04, "density_g_per_cm3": 4.92, "volume_Å3_per_atom": 8.4, "magnetic_order": "ferromagnetic", "kind_of_order_is_decided_in_this_method": false, "net_moment_μB_per_formula_unit": 6.0, "formation_energy_with_spin_orbit_eV_per_atom": -0.256, "band_gap_with_spin_orbit_eV": 0.0, "states_at_fermi_level_with_spin_orbit_per_eV_per_atom": 0.12, "dimensions_of_bonding": 3, "is_polar": false, "nearest_neighbours_Å": {"B–H": 1.2, "Pu–H": 2.4}, "neighbours": {"Pu": "14 H (2 at 2.40 and 12 at 2.55 Å)", "B": "4 H (1 at 1.20 and 3 at 1.23 Å)", "H1": "1 B at 1.20 Å and 1 Pu at 2.40 Å", "H2": "1 B at 1.23 Å and 2 Pu at 2.55 Å"}, "lowest_mixture_of_other_formulas": [{"formula": "Pu(BH4)3", "space_group": "Fm-3c", "share_of_atoms": 0.84, "formation_energy_eV_per_atom": -0.289, "structure_is_by_analogy": true}, {"formula": "PuH3", "space_group": "P6_3/mmc", "share_of_atoms": 0.129, "formation_energy_eV_per_atom": -0.592, "structure_is_from": "the Materials Project"}, {"formula": "PuB4", "space_group": "P4/mbm", "share_of_atoms": 0.03, "formation_energy_eV_per_atom": -0.605, "structure_is_from": "the Materials Project"}], "energy_above_that_mixture_meV_per_atom": 48}, "notes_on_the_results": {"notes": ["The states at the Fermi level are averaged over about 0.1 eV. The mesh of k-points doesn't resolve so few, so they and the Sommerfeld coefficient are only rough.", "Through its 14 H, Pu shares edges with 6 Pu and 6 B, and corners with 2 B. Through its 4 H, B shares edges with 3 Pu, and a corner with 1 Pu.", "The formation energy is relative to distorted δ-Pu (not its usual form, antiferromagnetic in r²SCAN, unlike the real metal), α-rhombohedral B and H₂ molecules.", "The relaxed crystal is itself among the listed phases, one from Alexandria.", "The magnetic order is undecided, since the lowest states are too close to rank with confidence.", "The gap depends on the order: in r²SCAN and on the same k-points, another state, with opposed spins and no net moment, has a gap of 0.31 eV.", "Any gap is under 0.05 eV, as the valence and conduction bands touch or nearly do. They are at most 0.03 eV apart. DFT can miss strong correlation in the 5f bands of plutonium, so the real states at the Fermi level may be quite different.", "With spin–orbit coupling it has no gap, as the valence and conduction bands, of both spins together, overlap by at least 0.27 eV.", "Its bands, in r²SCAN, touch or overlap only slightly, and that functional can close a real gap."]}, "run_times": {"relaxation_and_ground_state": ["The learned potential PET-OMat, first guess at the structure, which DFT may not use (11 atoms): 7 s on 4 vCPUs (AMD EPYC).", "r²SCAN single point, 3 runs (11 atoms, spin-polarised): from 10 s (128 k-points) to 13 s (700 k-points, light settings) on 4 vCPUs (AMD EPYC), summing to 35 s.", "r²SCAN single point, 9 runs (spin-polarised): from 7 s (11 atoms, 784 k-points, light settings) to 37 s (44 atoms, 256 k-points, light settings) on 16 vCPUs (AMD EPYC), summing to 2.1 min.", "r²SCAN relaxation (11 atoms, 500 k-points, spin-polarised, 12 steps): 67 s on 16 vCPUs (AMD EPYC).", "r²SCAN single point with band energies, 4 runs (11 atoms, 1,350 k-points, spin-polarised): from 13 s (bands at 19 k-points) to 24 s (bands at 1,027 k-points) on 16 vCPUs (AMD EPYC), summing to 67 s.", "r²SCAN single point with density of states (11 atoms, 200 k-points, 1,600-point k-mesh for the density of states, spin-polarised): 8 s on 16 vCPUs (AMD EPYC).", "r²SCAN+SOC single point with density of states (11 atoms, 200 k-points, 1,600-point k-mesh for the density of states): 22 s on 16 vCPUs (AMD EPYC).", "r²SCAN+SOC single point with band energies (11 atoms, 200 k-points, bands at 13 k-points): 10 s on 16 vCPUs (AMD EPYC).", "Together these used 83 vCPU-minutes."]}}